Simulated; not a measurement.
{"formula": "Y6Co2Bi", "space_group": "Immm", "property": "orbital make-up of the electronic states", "method": {"name": "r²SCAN, with Löwdin's projections of the states", "program": "our DFT code", "known_error": "In our tests on 61 crystals, our DFT code and VASP agreed within 0.05 eV on a centre and 1 point on a share nine times in ten, but another choice of orbitals often changes a share by 10 to 60% of itself, and typically moves a centre by 0.1 eV, or by 0.3 for an early metal's d and 0.7 for a metal's p."}, "notes": ["Our DFT code projects the states on free atoms' orbitals, made orthogonal by Löwdin's method, and our own script averages over energy, so counts and shares are approximate.", "A shell's centre is the mean energy of the middle 80% of its filled states, over all its element's atoms, and its marks are the means around their 10% and 90% points. Its count includes its share of the bonds, so a formally empty shell has one too.", "Energies are from the Fermi level, and states are counted down to −12 eV, or −17 for Y 4d, Bi 6s and Bi 6p. A shell may have gaps between its marks, so its centre is a mean and needn't be a level. Weight in a distant band can pull a mark far out, and the centre too.", "Densities of states are of both spins, and are converged to about 5%, except beside narrow peaks and in dips. Those at the Fermi level are averaged over about 0.1 eV, so beside a steep edge they take in its tail.", "The rest of the states lies in shells that aren't named, such as most elements' outer s, or in no orbital, as between the atoms. Most metals' empty p shells aren't projected on, so their neighbours' counts and shares take in part of that weight.", "The d shell of Y is wide enough to take in part of the neighbours' states, so its weight in the filled states and at the Fermi level can be too high.", "These states are calculated without spin–orbit coupling, which would split Bi 6p.", "The remaining notes are on the crystal's structure and ground state.", "r²SCAN puts the magnetic metals Cr, Fe and Co too low in energy beside many of their compounds, so one that has been made can seem unstable, most of all where that element is among its competing phases.", "r²SCAN can give a metal moments that are too large, or that the real one lacks, and can choose the wrong order."], "structure": {"cell": {"a": 9.514, "b": 9.818, "c": 10.127}, "sites": [["Y", "8l", 0, 0.2925, 0.2373], ["Y", "8m", 0.1798, 0, 0.1738], ["Y", "8n", 0.2848, 0.3189, 0], ["Co", "4g", 0, 0.1604, 0], ["Co", "4i", 0, 0, 0.3909], ["Bi", "2b", 0, 0.5, 0.5], ["Bi", "2d", 0.5, 0, 0.5]], "relaxed_in": "r²SCAN", "starting_structure": "a calculated one from the Alexandria database"}, "values": {"filled_shells": {"Y 4d": {"electrons_per_atom": 2.1, "centre_eV": -1.52, "lower_mark_eV": -3.5, "upper_mark_eV": -0.3}, "Co 3d": {"electrons_per_atom": 7.9, "centre_eV": -1.82, "lower_mark_eV": -2.8, "upper_mark_eV": -0.8}, "Bi 6s": {"electrons_per_atom": 1.6, "centre_eV": -11.56, "lower_mark_eV": -11.7, "upper_mark_eV": -10.1}, "Bi 6p": {"electrons_per_atom": 3.7, "centre_eV": -3.24, "lower_mark_eV": -4.4, "upper_mark_eV": -1.6}}, "states_at_the_fermi_level_per_eV_per_atom": 0.55, "mean_states_per_eV_per_atom_in_ranges_from_the_fermi_level": {"−1.5 to 0 eV": 1.05, "−0.3 to 0 eV": 0.79, "0 to 0.3 eV": 0.59, "0 to 1.5 eV": 1.19}, "shares_at_the_fermi_level_percent": {"Y 4d": 67, "Co 3d": 15, "Bi 6p": 1, "the rest": 17}, "states_at_the_fermi_level_per_eV_per_atom_of_its_element": {"Y 4d": 0.55, "Co 3d": 0.36, "Bi 6s": 0.016, "Bi 6p": 0.068}}, "ground_state": {"method": "r²SCAN", "program": "our DFT code", "energy_above_hull_meV_per_atom": 59, "magnetic_order": "antiferromagnetic"}, "notes_on_the_results": {"notes": ["Within 1.5 eV of the Fermi level the density of states, per eV and atom and averaged over about 0.1 eV, is highest (1.75) at +1.00 eV. Within 1.5 eV of the Fermi level it is lowest (0.55) at the Fermi level."]}, "run_times": {"this_property": ["Our DFT code, r²SCAN single point with density of states (36 atoms, 75 k-points, 320-point k-mesh for the density of states, spin-polarised): 14 min on 16 vCPUs (Intel Xeon)."]}}